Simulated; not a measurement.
{"formula": "Cs2GeSe3", "space_group": "C2/m", "property": "dielectric response", "method": {"name": "r²SCAN perturbation theory for the field, and r²SCAN+rVV10 finite displacements for the vibrations, at 0 K", "program": "dft", "known_error": "In our tests against measurements, in r²SCAN, electronic permittivities of main-group and closed-shell compounds were typically 4% too high (65 crystals), and static ones under 20 were 4% off (85, mostly measured at room temperature)."}, "notes": ["The indices and the reflectance, at normal incidence, hold well below the gap and above the vibrations, and the polarisability is by Clausius and Mossotti's relation. A single permittivity is a mean over directions, and the single index and the reflectance follow from the mean electronic permittivity. The principal indices are listed lowest first, and the birefringence is their spread.", "Tensors have x along a and y in the plane of a and b, and a Born tensor is that of the atom at its site's listed position, with a row for each direction of the field. An element's sites are numbered in the structure's order.", "The listed frequencies are harmonic, at Γ and transverse, with each degenerate set given once. Stability away from Γ wasn't calculated.", "The remaining notes are on the crystal's structure and ground state.", "The gap in r²SCAN+rVV10 is typically 20 to 30% too narrow, by our tests."], "caution": "Some of these results are doubtful; see the notes after them.", "values": {"static_permittivity": 7.34, "electronic_permittivity": 3.97, "ionic_permittivity": 3.37, "refractive_index": 1.99, "principal_refractive_indices": [1.899, 1.989, 2.084], "birefringence": 0.184, "reflectance_below_the_gap": 0.11, "electronic_polarisability_Å3_per_formula_unit": 26.3, "static_permittivity_tensor": [[8.35, 0, -0.05], [0, 6.31, 0], [-0.05, 0, 7.35]], "electronic_permittivity_tensor": [[4.0, 0, 0.12], [0, 3.61, 0], [0.12, 0, 4.3]], "born_charges_e": [{"site": "Cs1", "mean": 1.33, "tensor": [[1.17, 0, 0.31], [0, 1.36, 0], [0.19, 0, 1.45]]}, {"site": "Cs2", "mean": 1.3, "tensor": [[1.34, 0, -0.16], [0, 1.27, 0], [-0.06, 0, 1.28]]}, {"site": "Ge", "mean": 2.34, "tensor": [[2.51, 0, 0.25], [0, 1.23, 0], [0.3, 0, 3.27]]}, {"site": "Se1", "mean": -1.65, "tensor": [[-1.06, 0, -0.53], [0, -1.67, 0], [-0.54, 0, -2.22]]}, {"site": "Se2", "mean": -1.68, "tensor": [[-2.41, 0, -0.17], [0, -1.1, 0], [-0.38, 0, -1.53]]}, {"site": "Se3", "mean": -1.63, "tensor": [[-1.55, 0, 0.3], [0, -1.09, 0], [0.48, 0, -2.26]]}], "infrared_active_frequencies_cm-1": [34, 37, 57, 58, 64, 75, 82, 85, 100, 120, 124, 199, 255, 258, 314], "permittivity_that_each_adds": [0.02, 1.01, 0.02, 0.05, 0.7, 0.39, 0.3, 0.01, 0.1, 0.2, 0.03, 0.07, 0.07, 0.27, 0.13], "other_optical_frequencies_cm-1": [19, 35, 39, 40, 56, 60, 60, 70, 79, 92, 103, 110, 120, 143, 185, 208, 293, 313], "highest_polar_longitudinal_frequency_cm-1": 330}, "structure": {"cell": {"a": 14.068, "b": 7.383, "c": 10.244, "beta": 123.53}, "sites": [["Cs", "4i", 0.0847, 0, 0.3615], ["Cs", "4i", 0.2991, 0, 0.1782], ["Ge", "4i", 0.3844, 0, 0.8168], ["Se", "4g", 0, 0.2582, 0], ["Se", "4i", 0.2053, 0, 0.7722], ["Se", "4i", 0.3941, 0, 0.6001]], "relaxed_in": "r²SCAN+rVV10", "starting_structure": "a calculated one from the Materials Project"}, "ground_state": {"method": "r²SCAN+rVV10", "program": "dft", "energy_above_hull_meV_per_atom": 0, "magnetic_order": "none"}, "notes_on_the_results": {"notes": ["Of the 3.37 that the ions add to the mean permittivity, 1.01 comes from the vibration at 37 cm⁻¹ (kinetic energy 57% Se and 39% Cs), 0.70 from that at 64 cm⁻¹ (48% Cs, 37% Se and 16% Ge) and 0.39 from that at 75 cm⁻¹ (56% Cs, 31% Se and 14% Ge). The polar vibrations' mean frequency, weighted by what each adds and taken over inverse squares, is 56 cm⁻¹.", "The lowest optical vibration's kinetic energy is 57% Se and 42% Cs, and the highest one's 64% Ge and 36% Se.", "The lowest frequency is too near zero to tell whether the crystal would distort, since for such a vibration a real one under 20 cm⁻¹ can't be told from an imaginary one.", "The structure's symmetry forbids piezoelectricity.", "The remaining notes are on the crystal's structure and ground state.", "Learned potentials relaxed some other structures of this formula and put them higher, and DFT didn't calculate them, so one may still be lower."]}, "run_times": {"this_property": ["r²SCAN+rVV10 finite-difference Γ-point phonons with their ground state (12 atoms, 36 k-points): 1.7 min on 16 vCPUs (Intel Xeon).", "r²SCAN DFPT permittivity and Born charges with their ground state (12 atoms, 36 k-points, further k-points of its own for the field's response): 4 s on one H100 GPU.", "Together these used 27 vCPU-minutes and 4 s of an H100."]}}